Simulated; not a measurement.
{"formula": "Li2SrNpF8", "space_group": "C2", "property": "Bader charges", "method": {"name": "r²SCAN+U (U = 1 eV on Np), with Bader's analysis of the density", "program": "our DFT code", "known_error": "In our tests on over 100 crystals, our DFT code's and VASP's mean charges of an element differed by 0.01 e in the median, and by about 0.3 e at most, in perchlorates, where our DFT code's match a calculation with all the electrons."}, "notes": ["A Bader charge is not an oxidation state: in a salt it's usually smaller, and in an alloy it also counts how the atoms share the space.", "Our own script averages the atoms' charges, and gives any maximum of the density on a bond between two like atoms of a non-metal or metalloid to those atoms.", "The values leave out spin–orbit coupling.", "The remaining notes are on the crystal's structure and ground state.", "The ground state's moments on neptunium are the spins alone, without the orbital moments that spin–orbit coupling brings. The real moments on neptunium, and their order, may be quite different, or they may vanish.", "An order of f orbitals can distort a crystal far more here than it really does.", "With spin–orbit coupling a gap in r²SCAN+U is usually too narrow, so it needn't be nearer the real one than the gap without.", "r²SCAN+U can choose the wrong magnetic order, or give one to a crystal that really has none."], "caution": "The crystal's structure or ground state is in some doubt; see the notes after the results.", "structure": {"cell": {"a": 7.392, "b": 11.372, "c": 5.22, "beta": 134.13}, "sites": [["Li", "2a", 0, 0, 0], ["Li", "2b", 0, 0.2363, 0.5], ["Sr", "2a", 0, 0.4931, 0], ["Np", "2b", 0, 0.7464, 0.5], ["F", "4c", 0.1364, 0.9044, 0.8652], ["F", "4c", 0.1644, 0.3133, 0.3862], ["F", "4c", 0.2258, 0.5827, 0.5815], ["F", "4c", 0.2241, 0.6689, 0.0519]], "relaxed_in": "r²SCAN+U (U = 1 eV on Np)", "starting_structure": "a calculated one from the Alexandria database"}, "values": {"mean_charges_e": {"Li": 0.92, "Sr": 1.73, "Np": 2.87, "F": -0.8}, "mean_basin_volumes_Å3": {"Li": 3.1, "Sr": 15.8, "Np": 15.2, "F": 15.0}}, "ground_state": {"method": "r²SCAN+U", "program": "our DFT code", "energy_above_hull_meV_per_atom": 8, "magnetic_order": "ferromagnetic", "kind_of_order_is_decided_in_this_method": false}, "notes_on_the_results": {"notes": ["The remaining notes are on the crystal's structure and ground state.", "The magnetic order is undecided, since the lowest states are too close to rank with confidence."]}, "run_times": {"this_property": ["Our DFT code, r²SCAN+U single point with Bader charges (12 atoms, 256 k-points, spin-polarised): 21 s on 16 vCPUs (AMD EPYC)."]}}